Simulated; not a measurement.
{"formula": "NbOsTe4", "space_group": "Pmn2_1", "property": "band gap", "method": {"name": "HSE06, without phonons or spin–orbit coupling, but for the values that name the coupling", "program": "dft", "known_error": "In our tests HSE06 closed several narrow gaps, of up to 0.3 eV, and an optical one of 0.75 eV. A zero can also be false where the real crystal has a lower symmetry."}, "notes": ["The calculation keeps the crystal's symmetry, so it could miss a gap that needs orbitals or charges to order, or atoms to pair."], "structure": {"cell": {"a": 3.772, "b": 12.467, "c": 13.303}, "sites": [["Os", "2a", 0, 0.0368, 0], ["Os", "2a", 0, 0.2687, 0.4857], ["Nb", "2a", 0, 0.5526, 0.0036], ["Nb", "2a", 0, 0.7823, 0.4864], ["Te", "2a", 0, 0.0715, 0.3942], ["Te", "2a", 0, 0.1689, 0.8421], ["Te", "2a", 0, 0.3424, 0.1032], ["Te", "2a", 0, 0.3975, 0.6476], ["Te", "2a", 0, 0.5725, 0.3911], ["Te", "2a", 0, 0.6906, 0.8482], ["Te", "2a", 0, 0.8398, 0.09], ["Te", "2a", 0, 0.9243, 0.6373]], "relaxed_in": "r²SCAN+rVV10", "starting_structure": "a calculated one from the Materials Project"}, "values": {"band_gap_eV": 0.0, "band_gap_with_spin_orbit_eV": 0.0}, "ground_state": {"method": "r²SCAN+rVV10", "program": "dft", "energy_above_hull_meV_per_atom": 20, "band_gap_eV": 0.0, "band_gap_with_spin_orbit_eV": 0.0, "magnetic_order": "none"}, "notes_on_the_results": {"notes": ["When HSE06 is made self-consistent with spin–orbit coupling, there is still no gap."]}, "run_times": {"this_property": ["HSE06 single point with band energies (24 atoms, 24 k-points, bands at 9 k-points): 3.1 min on 32 vCPUs (Intel Xeon).", "HSE06 single point (24 atoms, 24 k-points): 35 s on 32 vCPUs (AMD EPYC).", "r²SCAN+SOC single point with band energies (24 atoms, 60 k-points, with a search for the band edges over many further k-points): 5.6 min on 16 vCPUs (Intel Xeon).", "HSE06+SOC single point with band energies (24 atoms, 24 k-points, bands at 4 k-points): 28 min on 16 vCPUs (Intel Xeon).", "r²SCAN single point (24 atoms, 20 k-points): 54 s on 4 vCPUs (Intel Xeon).", "r²SCAN single point (24 atoms, 144 k-points): 54 s on 16 vCPUs (Intel Xeon).", "r²SCAN single point with band energies (24 atoms, 108 k-points, bands at 92 k-points): 56 s on 16 vCPUs (AMD EPYC).", "Together these used 12 vCPU-hours."]}}